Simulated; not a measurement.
{"title": "Ligand swap with a co-reactant, on α-cristobalite SiO₂(101) with 4.9 single silanols per nm²: first TaCl₅ binds at O–H and loses Cl as HCl; and in this step Si₂H₆ swaps H for the grafted group's Cl", "sort": "ligand swap with a co-reactant", "process": "Steps of this sort occur in a co-reactant's half-cycle of atomic layer deposition. These molecules and this surface are one of many combinations that were calculated for comparison, and need not be a working process.", "equation": "O–TaCl₄* + Si₂H₆ → O–TaHCl₃* + SiH₂(SiH₃)Cl", "notation": "A star marks what is bound to the surface. The atoms before a grafted atom count the surface's hydrogens that its ligands have taken, and it may be bonded to more. SiH₃ is silyl.", "surface": "α-cristobalite SiO₂(101) with 4.9 single silanols per nm², carrying the product of O–H* + TaCl₅ → O–TaCl₄* + HCl. Its Ta atom is bonded to one O and one OH of the face's own", "molecules": ["TaCl₅, tantalum pentachloride", "Si₂H₆, disilane"], "series": [{"series": "on α-cristobalite SiO₂(101) with 4.9 single silanols per nm²: first MCl₅ binds at O–H and loses Cl as HCl; and in this step Si₂H₆ swaps H for the grafted group's Cl", "what_changes": "the central atom M", "here": "Ta"}, {"series": "on α-cristobalite SiO₂(101) with 4.9 single silanols per nm²: first TaL₅ binds at O–H and loses L as HL; and in this step Si₂H₆ swaps H for the grafted group's L", "what_changes": "the ligand L", "here": "Cl"}, {"series": "on α-cristobalite SiO₂(101) with 4.9 single silanols per nm²: first TaCl₅ binds at O–H and loses Cl as HCl; and in this step a molecule swaps H for the grafted group's Cl", "what_changes": "the molecule", "here": "Si₂H₆"}], "method": {"slab": "The slab was cut from the bulk crystal, with two sheets of tetrahedra. Its lowest layers are held at the bulk's places, and their cut bonds are capped with H. Its top was annealed with the learned potential PET-MAD-S 1.6, and r²SCAN+rVV10 then chose among several forms. The cell has r²SCAN+rVV10's own lattice constants. For this record DFT relaxed all but the 40 held atoms of the slab's 116 (TaSi₃₂H₁₅O₆₄Cl₄), in a periodic cell of 12.86 by 12.86 Å at 99° (1.63 nm²) that is 27.5 Å high.", "dft": "Plane-wave PAW DFT in our DFT code, with a cutoff of 540 eV (around which the plane waves fade out), the Γ point alone, Gaussian smearing of 0.01 eV and a dipole correction. Each gas is one molecule in a box, at the same cutoff. Structures were converged on r²SCAN+rVV10's own forces, to 0.03 eV/Å unless a doubt says otherwise, by our optimiser, in which a learned potential only chooses the next point. Each energy is then a single point with a search for lower electronic states, magnetic ones included. The values in HSE06-D3(BJ), rev-vdW-DF2, RPBE and ωB97M-V are such single points on r²SCAN+rVV10's structures, and not those methods' own minima or saddles. RPBE has no dispersion term, so can put a state that dispersion binds, as it does a large adsorbed molecule, far too high. The values on a finer k-mesh are single points on the same structures. VASP 6.6.1 repeated r²SCAN+rVV10's single points, with its own PAW datasets and a cutoff of 600 eV.", "search": "Paths were searched with the potential PET-MAD (PET-MAD-S 1.6, learned from r²SCAN without spin), with D3(BJ) added. From 4 choices of reacting atoms it relaxed 330 poses with the bonds half made, tried to climb from 44 of them to saddles, and drove the bonds from 20 other starts, and found 23 paths, repeats included. A second learned potential made 190 further searches for saddles and relaxed 200 poses of the adsorbed gas. 7 of the lowest paths were then tried in DFT. The record gives one that runs downhill from the gas if there is one, and otherwise the lowest, preferring those without side reactions. Each saddle has a negative curvature in DFT, and was followed down on both sides. A lower path, or another reaction altogether, may exist. Any barrier between the gas and the path's start wasn't searched for in DFT.", "zero_point_terms": "They are harmonic, from the vibrations of 16 atoms at and around the reacting bonds, with all the others held. Each is for r²SCAN+rVV10's own states, and needn't suit a method whose value is between others.", "warnings": "The optimiser's points go through the program's interface for dynamics, which can warn of a trajectory's energy whenever the search jumps to an unrelated structure. A real change of electronic state at a given structure shows against its single point, and is then listed as a doubt."}, "known_errors": ["This sort of step hasn't been checked against measurements. Where 17 of our saddles' energies from the gas were set against experiments, mostly for small molecules on silicon and metals, r²SCAN+rVV10 was off by 0.38 eV on average (70% of their mean size), and too low in 16. On the same structures the error was 0.30 eV (55%) in rev-vdW-DF2, 0.28 eV (51%) in RPBE.", "In 97 random steps of this kind, searched with one potential, a second search with twice the tries found a path more than 0.1 eV lower, or one with no barrier, in 16, where barriers averaged 0.9 eV. Three slower ones hadn't ended, and neither search can find a mechanism that wasn't among its routes.", "On our structures, mostly of non-metals, VASP's single points repeated 133 of r²SCAN+rVV10's barriers to 0.008 eV on average (1% of their mean size), and 159 reaction energies to 0.012 eV (1%). A finer k-mesh moved such values by under 0.01 eV on average (under 1%), and by 0.17 eV at most.", "Energies are electronic ones, extrapolated to no smearing, with no zero-point, thermal or entropy terms and no spin–orbit coupling. They hold for this slab and coverage, and the slab's size wasn't varied for this case."], "reacting_bonds": {"site_and_mechanism": "through a ring of four atoms", "bonds_to_form": ["Ta112–H118", "Si117–Cl113"], "bonds_to_break": ["H118–Si117"], "bonds_free_to_break_or_stay": ["Ta112–Cl113"]}, "outcome": "One saddle was found on the path. The path's largest rise is from the adsorbed complex to the products apart.", "values": [{"quantity": "barrier", "definition": "The energy of the saddle less that of the adsorbed complex. The path itself starts 0.19 eV above the latter, and no barrier between those two was calculated.", "eV": {"r²SCAN+rVV10": 1.08, "HSE06-D3(BJ)": 1.02, "rev-vdW-DF2": 1.05, "RPBE": 0.82, "ωB97M-V": 1.12, "r²SCAN+rVV10 on a finer k-mesh": 1.09, "r²SCAN+rVV10 in VASP": 1.11}, "agreement": "The slab's 4 methods with dispersion span 0.10 eV, or 9% of r²SCAN+rVV10's value.", "zero_point_term_to_add_eV": {"r²SCAN+rVV10": 0.0}}, {"quantity": "saddle's energy from the gas", "definition": "The energy of the saddle less that of the reactants apart. It's negative where the saddle lies below the gas's level.", "eV": {"r²SCAN+rVV10": 0.63, "HSE06-D3(BJ)": 0.41, "rev-vdW-DF2": 0.6, "RPBE": 1.01, "ωB97M-V": 0.61, "r²SCAN+rVV10 on a finer k-mesh": 0.63, "r²SCAN+rVV10 in VASP": 0.64}, "agreement": "The slab's 4 methods with dispersion agree on the sign, and span 0.22 eV, or 35% of r²SCAN+rVV10's value. RPBE, without dispersion, has the same sign as r²SCAN+rVV10.", "zero_point_term_to_add_eV": {"r²SCAN+rVV10": 0.03}}, {"quantity": "reverse barrier", "definition": "The energy of the saddle less that of the path's end.", "eV": {"r²SCAN+rVV10": 0.37, "HSE06-D3(BJ)": 0.39, "rev-vdW-DF2": 0.35, "RPBE": 0.65, "ωB97M-V": 0.52, "r²SCAN+rVV10 on a finer k-mesh": 0.37, "r²SCAN+rVV10 in VASP": 0.37}, "agreement": "The slab's 4 methods with dispersion span 0.17 eV, or 46% of r²SCAN+rVV10's value.", "zero_point_term_to_add_eV": {"r²SCAN+rVV10": 0.0}}, {"quantity": "largest rise", "definition": "Each method's own largest rise from one state to a later one, between the reactants and the products, among the states that it calculated. In r²SCAN+rVV10 it's from the adsorbed complex to the products apart.", "eV": {"r²SCAN+rVV10": 1.16, "HSE06-D3(BJ)": 1.12, "rev-vdW-DF2": 1.08, "RPBE": 1.01, "ωB97M-V": 1.12, "r²SCAN+rVV10 on a finer k-mesh": 1.16, "r²SCAN+rVV10 in VASP": 1.18}, "agreement": "The slab's 4 methods with dispersion span 0.08 eV, or 7% of r²SCAN+rVV10's value.", "zero_point_term_to_add_eV": {"r²SCAN+rVV10": -0.03}}, {"quantity": "adsorption energy", "definition": "The energy of the adsorbed complex less that of the reactants apart. It's negative where the gas binds, before it reacts. Only places near the reacting sites were searched.", "eV": {"r²SCAN+rVV10": -0.46, "HSE06-D3(BJ)": -0.61, "rev-vdW-DF2": -0.45, "RPBE": 0.19, "ωB97M-V": -0.51, "r²SCAN+rVV10 on a finer k-mesh": -0.46, "r²SCAN+rVV10 in VASP": -0.47}, "agreement": "The slab's 4 methods with dispersion agree on the sign, and span 0.16 eV, or 35% of r²SCAN+rVV10's value. RPBE, without dispersion, has the opposite sign to r²SCAN+rVV10.", "zero_point_term_to_add_eV": {"r²SCAN+rVV10": 0.03}}, {"quantity": "reaction energy", "definition": "The energy of the products apart less that of the reactants apart. It's negative where the step releases energy. The surface after was relaxed from this path's end, and may not be in its lowest form.", "eV": {"r²SCAN+rVV10": 0.7, "HSE06-D3(BJ)": 0.51, "rev-vdW-DF2": 0.63, "RPBE": 0.08, "ωB97M-V": 0.58, "r²SCAN+rVV10 on a finer k-mesh": 0.7, "r²SCAN+rVV10 in VASP": 0.71}, "agreement": "The slab's 4 methods with dispersion agree on the sign, and span 0.19 eV, or 27% of r²SCAN+rVV10's value. RPBE, without dispersion, has the same sign as r²SCAN+rVV10.", "zero_point_term_to_add_eV": {"r²SCAN+rVV10": -0.01}}, {"quantity": "reaction energy to the lowest product found", "definition": "The same equation's energy, to the lowest product of a separate search over sites and conformers, which a learned potential proposed and DFT relaxed. No path to that product was calculated. This case's series take this value. Its route or site, before it relaxed: through a ring of four atoms. In it Ta112 is bonded to H118, O98, Cl113, Cl116, Cl115 and O104; H118 is bonded to Ta112. It's the lower of the two in r²SCAN+rVV10, but in RPBE the product of the plain reaction energy lies lower.", "eV": {"r²SCAN+rVV10": 0.52, "HSE06-D3(BJ)": 0.41, "rev-vdW-DF2": 0.5, "RPBE": 0.19, "ωB97M-V": 0.42, "r²SCAN+rVV10 on a finer k-mesh": 0.52, "r²SCAN+rVV10 in VASP": 0.53}, "agreement": "The slab's 4 methods with dispersion agree on the sign, and span 0.11 eV, or 21% of r²SCAN+rVV10's value. RPBE, without dispersion, has the same sign as r²SCAN+rVV10."}, {"quantity": "reaction energy before anything leaves", "definition": "The energy of the path's end less that of the reactants apart.", "eV": {"r²SCAN+rVV10": 0.26, "HSE06-D3(BJ)": 0.02, "rev-vdW-DF2": 0.25, "RPBE": 0.37, "ωB97M-V": 0.09, "r²SCAN+rVV10 on a finer k-mesh": 0.26, "r²SCAN+rVV10 in VASP": 0.27}, "agreement": "The slab's 4 methods with dispersion agree on the sign, and span 0.24 eV, or 92% of r²SCAN+rVV10's value. RPBE, without dispersion, has the same sign as r²SCAN+rVV10.", "zero_point_term_to_add_eV": {"r²SCAN+rVV10": 0.03}}, {"quantity": "desorption energy of what leaves", "definition": "The energy of the products apart less that of the path's end. It includes the surface's relaxation afterwards, and no barrier to it was searched for.", "eV": {"r²SCAN+rVV10": 0.44, "HSE06-D3(BJ)": 0.49, "rev-vdW-DF2": 0.38, "RPBE": -0.28, "ωB97M-V": 0.49, "r²SCAN+rVV10 on a finer k-mesh": 0.44, "r²SCAN+rVV10 in VASP": 0.45}, "agreement": "The slab's 4 methods with dispersion agree on the sign, and span 0.11 eV, or 25% of r²SCAN+rVV10's value. RPBE, without dispersion, has the opposite sign to r²SCAN+rVV10.", "zero_point_term_to_add_eV": {"r²SCAN+rVV10": -0.04}}], "rate_constants": {"about": "log₁₀ of rates in s⁻¹ over one saddle at one site, by harmonic transition-state theory. Each takes its method's energies, and r²SCAN+rVV10's quantum vibrations of the atoms that the zero-point terms cover, with those under 50 cm⁻¹ raised to that. The spread is that of the methods with dispersion. It isn't the whole error, since tunnelling, other paths, anharmonic motion and the other atoms' entropy are left out. None is given where a barrier is too low for the theory, or from a molecule that the method binds by under 3kT. They haven't been checked against measurements, and aren't rates of growth or etching.", "tables": [{"of": "From the gas over the saddle. It's for a free site and an ideal gas at 1 Torr, and holds while adsorbed molecules mostly desorb again. None is given where they would mostly fill the site.", "rates": [{"celsius": 100, "log10_per_second": {"r²SCAN+rVV10": -7.5, "HSE06-D3(BJ)": -4.6, "rev-vdW-DF2": -7.2, "RPBE": -12.7, "ωB97M-V": -7.3}, "spread_in_decades": 2.9}, {"celsius": 200, "log10_per_second": {"r²SCAN+rVV10": -5.5, "HSE06-D3(BJ)": -3.3, "rev-vdW-DF2": -5.3, "RPBE": -9.7, "ωB97M-V": -5.4}, "spread_in_decades": 2.2}, {"celsius": 300, "log10_per_second": {"r²SCAN+rVV10": -4.2, "HSE06-D3(BJ)": -2.4, "rev-vdW-DF2": -4.0, "RPBE": -7.6, "ωB97M-V": -4.1}, "spread_in_decades": 1.8}, {"celsius": 400, "log10_per_second": {"r²SCAN+rVV10": -3.3, "HSE06-D3(BJ)": -1.7, "rev-vdW-DF2": -3.1, "RPBE": -6.2, "ωB97M-V": -3.2}, "spread_in_decades": 1.6}]}, {"of": "From the adsorbed complex over the saddle. The molecule can desorb instead, so this doesn't rank gases by how readily they react.", "rates": [{"celsius": 100, "log10_per_second": {"r²SCAN+rVV10": -2.7, "HSE06-D3(BJ)": -1.9, "rev-vdW-DF2": -2.2, "RPBE": null, "ωB97M-V": -3.2}, "spread_in_decades": 1.3}, {"celsius": 200, "log10_per_second": {"r²SCAN+rVV10": 0.4, "HSE06-D3(BJ)": 1.0, "rev-vdW-DF2": 0.7, "RPBE": null, "ωB97M-V": 0.0}, "spread_in_decades": 1.0}, {"celsius": 300, "log10_per_second": {"r²SCAN+rVV10": 2.4, "HSE06-D3(BJ)": 2.9, "rev-vdW-DF2": 2.7, "RPBE": null, "ωB97M-V": 2.0}, "spread_in_decades": 0.9}, {"celsius": 400, "log10_per_second": {"r²SCAN+rVV10": 3.8, "HSE06-D3(BJ)": 4.2, "rev-vdW-DF2": 4.0, "RPBE": null, "ωB97M-V": 3.5}, "spread_in_decades": 0.7}]}, {"of": "Backwards from the path's end over the saddle. The molecule can desorb instead, so this doesn't rank gases by how readily they react.", "rates": [{"celsius": 100, "log10_per_second": {"r²SCAN+rVV10": 7.0, "HSE06-D3(BJ)": 6.7, "rev-vdW-DF2": 7.2, "RPBE": null, "ωB97M-V": 4.9}, "spread_in_decades": 2.3}, {"celsius": 200, "log10_per_second": {"r²SCAN+rVV10": 8.0, "HSE06-D3(BJ)": 7.8, "rev-vdW-DF2": 8.2, "RPBE": null, "ωB97M-V": 6.4}, "spread_in_decades": 1.8}, {"celsius": 300, "log10_per_second": {"r²SCAN+rVV10": 8.7, "HSE06-D3(BJ)": 8.5, "rev-vdW-DF2": 8.8, "RPBE": null, "ωB97M-V": 7.3}, "spread_in_decades": 1.5}, {"celsius": 400, "log10_per_second": {"r²SCAN+rVV10": 9.2, "HSE06-D3(BJ)": 9.0, "rev-vdW-DF2": 9.3, "RPBE": null, "ωB97M-V": 8.0}, "spread_in_decades": 1.3}]}]}, "states": {"about": "All of these are r²SCAN+rVV10's, unless a key names another method. An atom's number is its place in the cell, and a bonded neighbour is any atom within about 1.3 times the sum of the covalent radii, which at a saddle can be a mere contact. Energies count from the surface before the step, with any arriving gas far away. An imaginary wavenumber is from DFT's curvature along a direction that the optimiser's model gave, so its size is a lower limit. Stiff vibrations are the harmonic ones above 1300 cm⁻¹, of the atoms around the reacting bonds alone. Bader's charges are left out where their basins were doubtful, and on a slab with covalent bonds between like atoms, where their signs can mislead. Löwdin's are on another scale, and are too positive by the electrons that their orbitals miss, as their mean shows. A slab's gap and edges are those of the whole thin slab at its k-points, surface states and underside included, so they aren't the material's own. Where a molecule has no bound empty level, its LUMO is a state of its box. The dipole is the whole cell's, and is positive where its positive end is on top.", "in_order": [{"state": "the surface before the step", "is": "a minimum", "lengths_Å": {"Ta112–Cl113": 2.26}, "stiff_vibrations_per_cm": [3539], "bonded_neighbours_Å": {"Ta112": "O98 1.90, O104 2.34, Cl113 2.26, Cl116 2.33, Cl115 2.36, Cl114 2.37", "Cl113": "Ta112 2.26"}, "bader_charges_e": {"Ta112": 2.75, "Cl113": -0.49}, "loewdin_charges_e": {"Ta112": 1.43, "Cl113": -0.14, "mean of all atoms": 0.07}, "gap_eV": {"r²SCAN+rVV10": 3.36, "HSE06-D3(BJ)": 4.29}, "band_edges_from_the_vacuum_eV": {"r²SCAN+rVV10": {"highest_filled": -7.96, "lowest_empty": -4.6}, "HSE06-D3(BJ)": {"highest_filled": -8.59, "lowest_empty": -4.3}}, "dipole_e_Å": -0.39}, {"state": "the arriving gas", "is": "a molecule of Si₂H₆", "lengths_Å": {"H118–Si117": 1.48}, "stiff_vibrations_per_cm": [2208, 2215, 2216, 2217, 2226, 2226], "bonded_neighbours_Å": {"Si117": "H118 1.48, H120 1.48, H119 1.48, Si121 2.33", "H118": "Si117 1.48"}, "loewdin_charges_e": {"Si117": 0.4, "H118": -0.07, "mean of all atoms": 0.05}, "homo_lumo_gap_eV": {"r²SCAN+rVV10": 7.19, "HSE06-D3(BJ)": 7.47}}, {"state": "the adsorbed complex", "is": "a minimum off the path, the lowest that was found with the gas whole, which may lie at another site", "energy_eV": -0.46, "lengths_Å": {"H118–Si117": 1.48, "H122–H108": 1.79, "Si121–H108": 3.02}, "stiff_vibrations_per_cm": [2176, 2213, 2222, 2226, 2234, 2251, 3554], "bonded_neighbours_Å": {"H108": "O104 0.98", "Si117": "H120 1.48, H118 1.48, H119 1.49, Si121 2.34", "H118": "Si117 1.48", "Si121": "H124 1.48, H123 1.48, H122 1.49, Si117 2.34", "H122": "Si121 1.49"}, "loewdin_charges_e": {"H108": 0.42, "Si117": 0.39, "H118": -0.07, "Si121": 0.4, "H122": -0.13, "mean of all atoms": 0.06}, "gap_eV": {"r²SCAN+rVV10": 3.06, "HSE06-D3(BJ)": 3.83}, "dipole_e_Å": -0.28}, {"state": "the path's start", "is": "a minimum", "energy_eV": -0.27, "lengths_Å": {"Ta112–H118": 2.12, "Si117–Cl113": 3.41, "H118–Si117": 1.52, "Ta112–Cl113": 2.33}, "other_bonds_since_the_reactants": "O104–Ta112 parted"}, {"state": "the saddle", "is": "a saddle", "energy_eV": 0.63, "lengths_Å": {"Ta112–H118": 1.86, "Si117–Cl113": 2.38, "H118–Si117": 1.74, "Ta112–Cl113": 2.53}, "angles_deg": {"Si117–H118–Ta112": 131, "Cl113–Ta112–H118": 70, "H118–Si117–Cl113": 75, "Ta112–Cl113–Si117": 84}, "imaginary_wavenumber_per_cm": 204, "stiff_vibrations_per_cm": [1709, 2144, 2161, 2208, 2229, 2252, 3770], "bonded_neighbours_Å": {"Ta112": "O98 1.85, H118 1.86, Cl116 2.31, Cl115 2.32, Cl114 2.33, Cl113 2.53", "Cl113": "Si117 2.38, Ta112 2.53", "Si117": "H120 1.49, H119 1.49, H118 1.74, Si121 2.34, Cl113 2.38", "H118": "Si117 1.74, Ta112 1.86"}, "loewdin_charges_e": {"Ta112": 1.36, "Cl113": -0.24, "Si117": 0.57, "H118": -0.2, "mean of all atoms": 0.06}, "gap_eV": {"r²SCAN+rVV10": 2.98, "HSE06-D3(BJ)": 3.79}, "dipole_e_Å": -0.21, "other_bonds_since_the_reactants": "O104–Ta112 parted"}, {"state": "the path's end", "is": "a minimum", "energy_eV": 0.26, "lengths_Å": {"Ta112–H118": 1.75, "Si117–Cl113": 2.12, "H118–Si117": 2.58, "Ta112–Cl113": 2.8}, "stiff_vibrations_per_cm": [1879, 2200, 2217, 2232, 2248, 2275, 3793], "bonded_neighbours_Å": {"Ta112": "H118 1.75, O98 1.84, Cl114 2.32, Cl115 2.33, Cl116 2.33, Cl113 2.80", "Cl113": "Si117 2.12, Ta112 2.80", "Si117": "H119 1.48, H120 1.48, Cl113 2.12, Si121 2.34", "H118": "Ta112 1.75"}, "loewdin_charges_e": {"Ta112": 1.33, "Cl113": -0.18, "Si117": 0.6, "H118": -0.21, "mean of all atoms": 0.07}, "gap_eV": {"r²SCAN+rVV10": 3.6, "HSE06-D3(BJ)": 4.47}, "dipole_e_Å": 0.08, "other_bonds_since_the_reactants": "O104–Ta112 parted"}, {"state": "the surface after the step", "is": "a minimum", "lengths_Å": {"Ta112–H118": 1.73}, "stiff_vibrations_per_cm": [1963, 3805], "bonded_neighbours_Å": {"Ta112": "H118 1.73, O98 1.84, Cl116 2.29, Cl114 2.30, Cl115 2.33", "H118": "Ta112 1.73"}, "bader_charges_e": {"Ta112": 2.56, "H118": -0.35}, "loewdin_charges_e": {"Ta112": 1.36, "H118": -0.14, "mean of all atoms": 0.07}, "gap_eV": {"r²SCAN+rVV10": 3.75, "HSE06-D3(BJ)": 4.66}, "band_edges_from_the_vacuum_eV": {"r²SCAN+rVV10": {"highest_filled": -7.64, "lowest_empty": -3.89}, "HSE06-D3(BJ)": {"highest_filled": -8.22, "lowest_empty": -3.56}}, "dipole_e_Å": -0.17, "other_bonds_since_the_reactants": "O104–Ta112 parted"}, {"state": "the leaving gas", "is": "a molecule of Si₂H₅Cl", "lengths_Å": {"Si117–Cl113": 2.07}, "stiff_vibrations_per_cm": [2210, 2221, 2223, 2227, 2234], "bonded_neighbours_Å": {"Cl113": "Si117 2.07", "Si117": "H120 1.48, H119 1.48, Cl113 2.07, Si121 2.34"}, "loewdin_charges_e": {"Cl113": -0.26, "Si117": 0.64, "mean of all atoms": 0.06}, "homo_lumo_gap_eV": {"r²SCAN+rVV10": 6.08, "HSE06-D3(BJ)": 6.72}}]}, "structures": {"about": "Positions in Å of the reacting groups and the atoms that hold them, with the vacuum along +z. The slab is periodic in its plane, so two bonded atoms may be printed a cell apart. The minima and saddles are r²SCAN+rVV10's.", "the path's start": "O98 1.29 11.17 13.91; Ta112 1.27 11.13 15.79; Cl113 0.83 10.47 17.99; Cl114 2.87 9.43 15.69; Cl115 -0.82 12.16 15.76; Cl116 2.63 12.89 16.25; Si117 -0.76 8.32 15.87; H118 0.05 9.48 15.30; H119 -1.52 7.88 14.67; H120 -1.68 8.93 16.85; Si121 0.69 6.70 16.74; H122 1.65 6.26 15.71; H123 -0.16 5.56 17.17; H124 1.40 7.25 17.91", "the saddle": "O98 1.31 11.13 13.86; Ta112 1.04 10.86 15.67; Cl113 0.37 9.78 17.86; Cl114 3.00 9.61 15.87; Cl115 -1.20 11.44 15.51; Cl116 1.82 12.74 16.76; Si117 -0.38 8.01 16.44; H118 0.40 9.14 15.37; H119 -1.32 7.95 15.29; H120 -1.29 7.68 17.58; Si121 1.40 6.48 16.48; H122 2.17 6.43 15.23; H123 0.78 5.15 16.75; H124 2.28 6.83 17.62", "the path's end": "O98 1.24 11.19 13.81; Ta112 1.10 11.07 15.64; Cl113 0.69 10.45 18.34; Cl114 2.84 9.55 15.83; Cl115 -1.05 11.95 15.76; Cl116 2.19 12.84 16.71; Si117 -0.44 8.66 18.17; H118 0.18 9.59 15.85; H119 -1.68 9.02 17.45; H120 -0.75 8.38 19.59; Si121 0.82 6.91 17.26; H122 1.00 7.02 15.80; H123 0.05 5.68 17.59; H124 2.13 6.87 17.96"}, "run_times": ["search for the lowest product with the learned potential PET-MAD and D3(BJ), 2 runs (118 to 124 atoms): 297 to 433 s each on 16 vCPUs (AMD EPYC, Intel Xeon).", "first guesses at the step's saddles with the learned potential PET-MAD and D3(BJ), 2 runs (118 to 124 atoms): 343 to 497 s each on 16 vCPUs (AMD EPYC).", "relaxations with a learned potential, and not DFT, 3 runs (116 to 124 atoms): 29 to 34 s each on one shared H100.", "checks of the proposed structures with the learned potential PET-MAD and D3(BJ), 3 runs (118 to 124 atoms): 45 to 295 s each on 8 vCPUs (AMD EPYC, Intel Xeon).", "r²SCAN+rVV10 relaxation in our DFT code, with the learned potential PET-MAD choosing the steps, 16 runs (112 to 124 atoms): 32 to 328 s each on 16 vCPUs (AMD EPYC, Intel Xeon).", "r²SCAN+rVV10 single point in our DFT code, with a search for lower electronic states, 21 runs (112 to 124 atoms): 43 to 494 s each on 16 vCPUs (AMD EPYC, Intel Xeon).", "r²SCAN+rVV10 relaxation of a molecule in our DFT code, with the learned potential PET-MAD choosing the steps, 3 runs (6 to 8 atoms): 15 to 72 s each on 8 vCPUs (AMD EPYC, Intel Xeon).", "r²SCAN+rVV10 single point of a molecule in our DFT code, with a search for lower electronic states, 5 runs (6 to 8 atoms): 27 to 112 s each on 8 vCPUs (AMD EPYC, Intel Xeon).", "search for the step's paths with the learned potential PET-MAD and D3(BJ) (124 atoms): 7,828 s on 16 vCPUs (AMD EPYC).", "searches for saddles and their ends with a learned potential, and not DFT, 3 runs (124 atoms): 46 to 238 s each on one shared H100.", "r²SCAN+rVV10 search for saddles and their ends in our DFT code, with the learned potential PET-MAD choosing the steps (124 atoms): 2,908 s on 16 vCPUs (Intel Xeon).", "rev-vdW-DF2 single point in our DFT code, with a search for lower electronic states, 2 runs (116 atoms): 69 to 94 s each on 16 vCPUs (Intel Xeon).", "RPBE single point in our DFT code, with a search for lower electronic states, 2 runs (116 atoms): 34 to 71 s each on 16 vCPUs (AMD EPYC, Intel Xeon).", "HSE06-D3(BJ) single point in our DFT code, with a search for lower electronic states, 2 runs (116 atoms): 13 to 14 s each on one H100.", "ωB97M-V single point in our DFT code, with a search for lower electronic states, 2 runs (116 atoms): 30 to 36 s each on one H100.", "rev-vdW-DF2 single point of a molecule in our DFT code, with a search for lower electronic states, 2 runs (8 atoms): 34 to 83 s each on 8 vCPUs (AMD EPYC, Intel Xeon).", "RPBE single point of a molecule in our DFT code, with a search for lower electronic states, 2 runs (8 atoms): 13 to 42 s each on 8 vCPUs (AMD EPYC, Intel Xeon).", "HSE06-D3(BJ) single point of a molecule in our DFT code, with a search for lower electronic states, 2 runs (8 atoms): 25 to 101 s each on 8 vCPUs (AMD EPYC, Intel Xeon).", "ωB97M-V single point of a molecule in our DFT code, with a search for lower electronic states, 2 runs (8 atoms): 102 to 421 s each on 8 vCPUs (AMD EPYC, Intel Xeon).", "rev-vdW-DF2 single points on 4 structures in our DFT code, with a search for lower electronic states (124 atoms): 197 s on 16 vCPUs (AMD EPYC).", "RPBE single points on 4 structures in our DFT code, with a search for lower electronic states (124 atoms): 107 s on 16 vCPUs (AMD EPYC).", "HSE06-D3(BJ) single points on 4 structures in our DFT code, with a search for lower electronic states (124 atoms): 67 s on one H100.", "ωB97M-V single points on 4 structures in our DFT code, with a search for lower electronic states (124 atoms): 148 s on one H100.", "r²SCAN+rVV10 single points on 4 structures in our DFT code, with a search for lower electronic states (124 atoms): 813 s on 16 vCPUs (Intel Xeon).", "r²SCAN+rVV10 force constants by finite differences in our DFT code, 5 runs (116 to 124 atoms): 439 to 2,540 s each on 16 vCPUs (AMD EPYC, Intel Xeon).", "r²SCAN+rVV10 force constants by finite differences in our DFT code, 2 runs (8 atoms): 181 to 691 s each on 8 vCPUs (AMD EPYC, Intel Xeon)."]}